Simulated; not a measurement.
{"formula": "GaAl2As3", "space_group": "Cc", "property": "point defect", "of": {"defect": "Mg on Ga's site"}, "method": {"name": "HSE06 supercell at one k-point, with the atoms held where r²SCAN left them after a search in PBEsol, and corrected for its size", "program": "VASP 6.6.1, with our DFT code for the band gap and the permittivities, and pydefect 0.10.1 for the correction", "known_error": "Only two deep acceptors' levels were checked, which were 0.06 and 0.13 eV deeper than measured."}, "notes": ["Charges from +1 to −1 were calculated, in a supercell of 48 atoms whose images lie 10.6 Å apart. There, at one mean-value k-point, away from Γ, VASP relaxed eight defect structures with PBEsol, and then, with r²SCAN, the best at each charge that the defect held. A relaxation stops, often at its first step in the second functional, once it is predicted to gain under 4 meV more in the first or 8 meV in the second, and that gain is counted. One that runs out of steps may have up to 50 meV left. The size correction (after Kumagai and Oba) uses a static permittivity of 11.2.", "Only the nearest neighbours are listed, so longer bonds may be left out.", "A shallow level's depth isn't the hybrid's own, since the model takes its mass and permittivity from the study in r²SCAN.", "The remaining notes are on the crystal's structure and ground state.", "The gap in r²SCAN is typically 20 to 30% too narrow, by our tests."], "caution": "Some of these results are doubtful; see the notes after them.", "structure": {"cell": {"a": 6.948, "b": 12.043, "c": 6.948, "beta": 109.41}, "sites": [["Ga", "4a", 0, 0.0831, 0], ["Al", "4a", 0.0001, 0.2499, 0.4999], ["Al", "4a", 0.4993, 0.0834, 0.4999], ["As", "4a", 0.3745, 0.4166, 0.1248], ["As", "4a", 0.3749, 0.2501, 0.6251], ["As", "4a", 0.3752, 0.0834, 0.125]], "relaxed_in": "r²SCAN", "starting_structure": "a calculated one from the Alexandria database"}, "values": {"host_band_gap_eV": 2.08, "stable_charges": [0, -1], "transition_levels": [{"charges": "0/-1", "above_valence_band_eV": 0.05, "below_conduction_band_eV": 2.03, "kind": "shallow acceptor"}]}, "ground_state": {"method": "r²SCAN", "program": "our DFT code", "energy_above_hull_meV_per_atom": 3, "magnetic_order": "none"}, "notes_on_the_results": {"notes": ["VASP then ran HSE06 on two of the defect's structures and on the perfect cell, with the atoms held. Those are the states that were stable in r²SCAN or might become so, and the hybrid hasn't tested any other charge. The valence-band top is the perfect cell's highest level, moved by r²SCAN's step from its k-point to the true top, and the gap of 2.1 eV is HSE06's by our DFT code.", "As the Fermi level rises through the gap, the defect's charge goes from 0 to −1. (0/−1) is shallow: no deeper state of its hole was found, and a hydrogen-like model with a calculated band mass of 0.44 free-electron masses binds it by roughly 0.048 eV. No positive state was found to be stable in the gap.", "Counting from the valence-band top, the study from r²SCAN's energies, in the same gap, has (0/−1) shallow, about 0.048 eV from the valence-band top by a hydrogen-like model.", "At a charge of −1, it has 4 As at 2.54 Å, where Ga had 4 As at 2.46 Å.", "In HSE06 some of the charge is in a band at a charge of 0, so that state is left out.", "These further numbers aren't settled. A state at a charge of 0 isn't counted, since some of the charge is in a band. If it is counted, then by HSE06's own states, at 0 and −1, (0/−1) lies 0.24 eV above the valence-band top. The energy of so spread a hole depends on the cell. At its one k-point, the perfect crystal's highest filled level lies 0.10 eV below the valence-band top, and the hole gains up to 0.12 eV by exchange with itself."]}, "run_times": {"this_property": ["Our DFT code, r²SCAN single point (12 atoms, 36 k-points): 12 s on 4 vCPUs (AMD EPYC).", "Our DFT code, HSE06 single point with band energies (12 atoms, 36 k-points, bands at 1 k-point): 69 s on 16 vCPUs (AMD EPYC).", "Our DFT code, r²SCAN single point with band energies (12 atoms, 80 k-points, bands at 4 k-points): 15 s on 4 vCPUs (AMD EPYC).", "Our DFT code, r²SCAN DFPT Γ-point phonons, permittivity and Born charges with their ground state (12 atoms, 4×4×4 k-mesh, 6×6×6 k-mesh for the density and further k-points of its own for the field's response): 83 s on 16 vCPUs (AMD EPYC).", "pydefect, finite-size charge corrections, 8 runs: 2 to 3 s each on 4 vCPUs, summing to 17 s.", "Its runs, timed or not, include those on the perfect crystal, and the semilocal search for the defect's structures."]}}